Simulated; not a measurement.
{"formula": "Ca2Pd3AgGe4", "space_group": "P-4m2", "property": "electric field gradients and quadrupole couplings", "method": {"name": "r²SCAN", "program": "our DFT code", "known_error": "In our tests on 74 crystals, 83 quadrupole couplings of various elements lay typically 10% from the measured ones, and within 25% four times in five, though small ones can be far off."}, "notes": ["The gradients are for atoms at rest. Vzz is the tensor's principal value of largest size. A coupling is the size of eQVzz/h, for the isotope's tabulated quadrupole moment Q (Stone, IAEA, INDC(NDS)-0833, 2021). A site's number counts its element's sites in the structure's order."], "caution": "Some of these results are doubtful; see the notes after them.", "values": {"sites": {"Ca": {"Vzz_1e21_V_per_m2": 0.84, "asymmetry": 0.29, "Vzz_axis": "along c", "isotope": "43Ca", "quadrupole_coupling_size_MHz": 0.831, "highest_NQR_line_MHz": 0.177}, "Pd1": {"Vzz_1e21_V_per_m2": 2.19, "asymmetry": 0.0, "isotope": "105Pd", "quadrupole_coupling_size_MHz": 34.9, "highest_NQR_line_MHz": 10.5}, "Pd2": {"Vzz_1e21_V_per_m2": -0.8, "asymmetry": 0.51, "isotope": "105Pd", "quadrupole_coupling_size_MHz": 12.7, "highest_NQR_line_MHz": 3.64}, "Ag": {"Vzz_1e21_V_per_m2": 3.11, "asymmetry": 0.0}, "Ge1": {"Vzz_1e21_V_per_m2": -7.81, "asymmetry": 0.0, "isotope": "73Ge", "quadrupole_coupling_size_MHz": 37.0, "highest_NQR_line_MHz": 6.17}, "Ge2": {"Vzz_1e21_V_per_m2": -8.4, "asymmetry": 0.0, "isotope": "73Ge", "quadrupole_coupling_size_MHz": 39.8, "highest_NQR_line_MHz": 6.63}, "Ge3": {"Vzz_1e21_V_per_m2": -0.27, "asymmetry": 0.36, "isotope": "73Ge", "quadrupole_coupling_size_MHz": 1.26, "highest_NQR_line_MHz": 0.208}}}, "structure": {"cell": {"a": 4.321, "c": 10.285}, "sites": [["Ca", "2g", 0, 0.5, 0.254], ["Pd", "1a", 0, 0, 0], ["Pd", "2g", 0, 0.5, 0.6264], ["Ag", "1b", 0.5, 0.5, 0], ["Ge", "1c", 0.5, 0.5, 0.5], ["Ge", "1d", 0, 0, 0.5], ["Ge", "2g", 0, 0.5, 0.8644]], "relaxed_in": "r²SCAN", "starting_structure": "a calculated one from the Alexandria database"}, "ground_state": {"method": "r²SCAN", "program": "our DFT code", "energy_above_hull_meV_per_atom": 61, "magnetic_order": "none"}, "notes_on_the_results": {"notes": ["The gradient at Pd1 and Pd2 is what is left of large parts that cancel. In our repeats of gradients over 0.3 × 10²¹ V/m² that passed our other checks, our DFT code's and VASP's sizes differed by over a quarter at 3 of 36 sites of Pd and 12 of 55 of Pt.", "At Pd1, Pd2, Ag, Ge1, Ge2 and Ge3, a coarser mesh of k-points may change the gradient by up to a quarter, or by 0.04 × 10²¹ V/m² where it is small."]}, "run_times": {"this_property": ["Our DFT code, r²SCAN single point with electric field gradients (10 atoms, 2,048 k-points): 35 s on 16 vCPUs (AMD EPYC).", "Our DFT code, r²SCAN single point with electric field gradients (10 atoms, 968 k-points): 50 s on 4 vCPUs (AMD EPYC).", "Together these used 13 vCPU-minutes."]}}